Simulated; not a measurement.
{"formula": "AlN", "space_group": "P6_3mc", "property": "the elastic constants, and the bulk, shear and Young's moduli", "method": {"name": "small strains, starting from the crystal as relaxed in rVV10", "program": "VASP 6.6.1", "run_in": "rVV10", "as_run": ["VASP strained the relaxed crystal, in rVV10."], "in_general": "The cell is strained slightly along each independent direction, its atoms are relaxed, and the elastic constants are read from the stresses, in the ground state's own method and magnetic order. The moduli are Hill's means for a dense polycrystal at 0 K. They say how a perfect crystal gives at first, and nothing of when it yields or breaks. Our DFT code, VASP or ABINIT gives the forces and stresses, and our own scripts fit the constants to them. Outside our DFT code they also relax the atoms, and they correct VASP's stress for its cutoff."}, "notes": ["VASP strained the relaxed crystal, in rVV10."], "structure": {"cell": {"a": 3.137, "c": 5.041}, "sites": [["Al", "2b", "1/3", "2/3", 0], ["N", "2b", "1/3", "2/3", 0.3809]], "relaxed_in": "rVV10", "starting_structure": "a measured one from the Crystallography Open Database"}, "values": {"bulk_modulus_in_GPa": 190, "shear_modulus_in_GPa": 125, "Young's_modulus_in_GPa": 306}, "notes_on_the_results": {"notes": ["Elastic constants in GPa (atoms relaxed under strains of about 1%, x along a and y in the plane of a and b): C₁₁ = 375, C₁₂ = 121, C₁₃ = 88.6, C₃₃ = 363, C₄₄ = 113.", "A polycrystal, by Hill's mean: bulk modulus 190 GPa, shear modulus 125 GPa, Young's modulus 306 GPa, Poisson's ratio 0.23."]}, "run_times": {"this_calculation": ["The learned potential PET-OMat, finite-difference Hessian to precondition DFT's relaxation, 4 runs (4 atoms): 9 to 13 s each on 4 vCPUs (AMD EPYC), summing to 44 s.", "VASP, rVV10 relaxation in a fixed cell for the elastic constants, 4 runs (4 atoms, 486 k-points): from 20 s to 47 s (both of those: 3 steps) on 16 vCPUs, summing to 2.0 min.", "Together these used 35 vCPU-minutes."]}}